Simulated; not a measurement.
{"formula": "InSb", "space_group": "P6_3mc", "property": "surface energy and band edges", "of": {"face": "(2 1 -3 0)", "termination": "InSb, with InSb at 0.50 Å beneath it as cut"}, "method": {"name": "r²SCAN+rVV10 on a slab, with HSE06 for the band edges that are marked so", "program": "dft", "known_error": "In our tests on ten faces, ionisation energies were on average 0.4 eV off in HSE06 and 0.8 in r²SCAN, and up to 1.1 and 1.7 too low (MgO), and seven faces' affinities 0.3 and 0.4 eV off on average, and up to 0.9 and 1.2; the surface energy is untested."}, "notes": ["The cut breaks 6.5 In–Sb (2.82 Å) bonds per nm², for the two new faces together.", "The slab is bare and stoichiometric. A learned potential (PET-OMat) chose its cut and starting positions, from which r²SCAN+rVV10 relaxed it, with its middle held. A reconstruction may have been missed.", "The remaining notes are on the crystal's structure and ground state.", "A real form can lie above another if it is made at high pressure or temperature. DFT can also misrank two forms, as r²SCAN puts rutile above anatase, and hcp Co above bcc.", "With spin–orbit coupling a gap in r²SCAN+rVV10 is usually too narrow, so it needn't be nearer the real one than the gap without."], "caution": "Some of these results are doubtful; see the notes after them.", "structure": {"cell": {"a": 4.597, "c": 7.575}, "sites": [["In", "2b", "1/3", "2/3", 0], ["Sb", "2b", "1/3", "2/3", 0.3737]], "relaxed_in": "r²SCAN+rVV10", "starting_structure": "a calculated one from the Materials Project", "slab": {"atoms": 44, "thickness_A": 16.6, "surface_cell": {"a": 7.57, "b": 12.16, "gamma": 90.0}}}, "values": {"surface_energy_J_per_m2": 0.5, "ionisation_energy_eV": 4.63, "electron_affinity_eV": 4.49, "ionisation_energy_hse06_eV": 4.73, "electron_affinity_hse06_eV": 4.36, "gap_at_face_eV": 0.13, "tensile_surface_stress_averaged_over_directions_N_per_m": 0.4, "outer_atoms_move_out_from_slab_middle_A": {"In": -0.67, "Sb": 0.24}}, "measured": ["Measured on InSb (phase not stated): electron affinity 4.59 eV (77 K).", "Measured on InSb (cubic, F-43m): electron affinity 4.59 eV.", "Measured on InSb (F-43m): ionisation energy 4.8 eV (sum of gap and electron affinity).", "Measured on InSb (F-43m): ionisation energy 4.9 eV.", "Measured on InSb (F-43m): ionisation energy 4.8 eV (photoemission threshold)."], "ground_state": {"method": "r²SCAN+rVV10", "program": "dft", "energy_above_hull_meV_per_atom": 9, "magnetic_order": "none"}, "notes_on_the_results": {"notes": ["The values leave out spin–orbit coupling, which takes the crystal's gap from 0.13 to 0.00 eV, and can move both band edges. If it inverts the bands, the real face may have states that cross the gap.", "The remaining notes are on the crystal's structure and ground state.", "The crystal lies 9 meV per atom above another structure of this formula, a measured one (COD 9008853) in space group F-43m.", "In r²SCAN+rVV10, a gap as narrow as this crystal's is often half the real one, or less."]}, "run_times": {"this_property": ["The learned potential PET-OMat, first guess at the structure, which DFT may not use (4 atoms): 11 s on 4 vCPUs (AMD EPYC).", "The learned potential PET-OMat, screening and relaxations of candidate slabs, 4 runs (at most 128 atoms): from 29 s (1 face) to 3.3 min (12 faces) on 16 vCPUs (AMD EPYC), summing to 5.0 min.", "r²SCAN+rVV10 relaxation in a fixed cell, 6 runs (cell with vacuum): from 15 s (16 atoms, 15 k-points, 4 steps) to 2.8 min (44 atoms, 6 k-points, 5 steps) on 16 vCPUs, summing to 5.4 min.", "r²SCAN+rVV10 single point, 7 runs: from 10 s (4 atoms, 252 k-points) to 29 s (28 atoms, 9 k-points, cell with vacuum) on 4 vCPUs (AMD EPYC), summing to 2.1 min.", "r²SCAN+rVV10 single point, 11 runs: from 13 s (8 atoms, 756 k-points) to 80 s (24 atoms, 84 k-points, cell with vacuum) on 16 vCPUs (AMD EPYC), summing to 7.5 min.", "r²SCAN+rVV10 single point with band energies, 3 runs (cell with vacuum): from 57 s (24 atoms, 28 k-points, bands at 22 k-points) to 88 s (40 atoms, 16 k-points, bands at 16 k-points) on 16 vCPUs (AMD EPYC), summing to 3.9 min.", "r²SCAN+rVV10 single point with band energies, 2 runs (4 atoms, bands at 1 k-point): 5 s (144 k-points) and 6 s (196 k-points) on 4 vCPUs (AMD EPYC).", "HSE06 single point (4 atoms, 144 k-points): 10 s on 16 vCPUs (AMD EPYC).", "HSE06 single point with band energies, 2 runs (4 atoms, 144 k-points, bands at 3 k-points): 22 to 23 s each on 16 vCPUs (AMD EPYC).", "HSE06 single point, 3 runs (cell with vacuum): from 3.9 min (16 atoms, 12 k-points) to 22 min (28 atoms, 6 k-points) on 16 vCPUs, summing to 40 min.", "Together these used 17 vCPU-hours.", "These runs were for 5 cuts of its faces together."]}}